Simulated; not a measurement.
{"formula": "UBr2Cl2", "space_group": "C2/m", "property": "electric field gradients and quadrupole couplings", "method": {"name": "r²SCAN+rVV10", "program": "dft", "known_error": "In our tests on 74 crystals, none a known magnet or with a U, 83 quadrupole couplings lay typically 10% from the measured ones, but small ones can be far off, and in four salts with nearly degenerate d orbitals Fe's Mössbauer splittings were mostly 1.6 to 3 times too large."}, "notes": ["The gradients are for atoms at rest. Vzz is the tensor's principal value of largest size. A coupling is the size of eQVzz/h, for the isotope's tabulated quadrupole moment Q (Stone, IAEA, INDC(NDS)-0833, 2021). A site's number counts its element's sites in the structure's order.", "Spin–orbit coupling is left out, which can move the gradients at and beside U. In our tests it moved some heavy elements' by next to nothing, and Bi's in Bi₂Se₃ by over half.", "The gradients are those of the magnetic state, whose order, uneven filling of the orbitals or slight distortion can give a site a gradient or an asymmetry that the structure's symmetry forbids. Where it makes a site's atoms differ, the largest is given. An NQR line leaves out the hyperfine field of that order, which would split it.", "The remaining notes are on the crystal's structure and ground state.", "A partly filled 5f shell has several states in r²SCAN, and a calculation can end in one that is up to 0.1 eV per atom above the lowest, with another gap and another ranking of the magnetic orders.", "The ground state's moments on uranium are the spins alone, without the orbital moments that spin–orbit coupling brings. The real moments on uranium, and their order, may be quite different, or they may vanish.", "r²SCAN puts the filled 5f levels of uranium too high and the empty ones too low, so the real gap may be much wider than r²SCAN's, as it was by 1.5 to 2 eV in our tests of three dioxides.", "With spin–orbit coupling a gap in r²SCAN+rVV10 is usually too narrow, so it needn't be nearer the real one than the gap without.", "r²SCAN+rVV10 can choose the wrong magnetic order, or give one to a crystal that really has none."], "caution": "Some of these results are doubtful; see the notes after them.", "values": {"sites": {"U": {"Vzz_1e21_V_per_m2": null}, "Br1": {"Vzz_1e21_V_per_m2": -13.3, "asymmetry": 0.48, "isotope": "79Br", "quadrupole_coupling_size_MHz": 99.2, "highest_NQR_line_MHz": 51.4}, "Br2": {"Vzz_1e21_V_per_m2": 6.86, "asymmetry": 0.13, "isotope": "79Br", "quadrupole_coupling_size_MHz": 51.2, "highest_NQR_line_MHz": 25.7}, "Cl": {"Vzz_1e21_V_per_m2": 4.65, "asymmetry": 0.7, "Vzz_axis": "at 38° to its shortest bond (to U)", "isotope": "35Cl", "quadrupole_coupling_size_MHz": 9.19, "highest_NQR_line_MHz": 4.95}}}, "structure": {"cell": {"a": 10.809, "b": 8.36, "c": 6.999, "beta": 93.23}, "sites": [["U", "4i", 0.2012, 0, 0.4342], ["Br", "4i", 0.0576, 0, 0.7558], ["Br", "4i", 0.3397, 0, 0.1336], ["Cl", "8j", 0.1387, 0.3077, 0.3504]], "relaxed_in": "r²SCAN+rVV10", "starting_structure": "a calculated one, made by putting other elements into a structure from the Materials Project or the Crystallography Open Database and relaxing it with the learned potential PET-OMat"}, "ground_state": {"method": "r²SCAN+rVV10", "program": "dft", "energy_above_hull_meV_per_atom": 6, "magnetic_order": "antiferromagnetic", "kind_of_order_is_decided_in_this_method": false}, "notes_on_the_results": {"notes": ["In 10²¹ V/m², Vzz comes out as +5.16 (asymmetry 0.83) at U. That isn't given as a value, since the f shell may be partly filled, and this calculation can't be relied on for which of its orbitals are filled.", "By Löwdin's projections, Cl's p orbital along the axis of Vzz holds 1.69 electrons, and the two across it 1.80 each on average. These counts move charge from anions to cations, so they compare only between sites with like neighbours, and to about 0.03 electron. In our tests an imbalance of under 0.2 electron followed the gradient poorly.", "Where the asymmetry is near 1, Vzz's sign and axis say little.", "The remaining notes are on the crystal's structure and ground state.", "The magnetic order is undecided, since the lowest states are too close to rank with confidence.", "The gap depends on the order: in r²SCAN+rVV10 and on the same k-points, another state, with a net moment of 2.0 μB per formula unit, has a gap that is 0.07 eV narrower."]}, "run_times": {"this_property": ["r²SCAN+rVV10 single point with electric field gradients (20 atoms, 72 k-points, spin-polarised): 2.4 min on 16 vCPUs (Intel Xeon).", "r²SCAN+rVV10 single point (20 atoms, 72 k-points, spin-polarised): 61 s on 16 vCPUs (AMD EPYC).", "Together these used 55 vCPU-minutes."]}}